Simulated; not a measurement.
{"formula": "ZnGa2SiAs4", "space_group": "I-42m", "property": "lattice thermal conductivity", "of": {"temperature_K": 600}, "method": {"name": "the phonons' Boltzmann equation with three-phonon, four-phonon and isotope scattering, and wave-like tunnelling between branches, on forces from r²SCAN", "program": "The DFT code, phono3py 4.13 and FourPhonon 1.3, with our own scripts for the force constants", "known_error": "In our test of r²SCAN near 300 K on 44 crystals that are bonded in three dimensions, it lay typically 13% above single crystals' measured values and 50% above polycrystals', and one in ten was off by a factor of 2."}, "notes": ["The crystal is taken as perfectly ordered, and any mixing of its elements on one kind of site, as in a solid solution, would usually lower the conductivity, and greatly if their masses differ widely.", "The conductivity is a mean over directions, for the perfect lattice as it is at 0 K, whether or not that survives to this temperature.", "The force constants were fitted to the forces in 140 randomly displaced supercells, with Born charges found by perturbation theory with r²SCAN.", "The strongest bonds set the cubic forces' share, which says little of a loosely held atom.", "The carriers' medians are weighted by the heat that each mode carries, and that of the free path needn't be the product of the other two. These medians follow whichever modes still carry the heat, so more scattering can raise them.", "Branches are counted from the lowest at each wavevector.", "The phonons' mesh has 1,210 wavevectors, and a listed mode's share of the heat is that of all its equivalent wavevectors together. The modes nearest Γ also stand for the longer waves that the mesh misses, so their shares, and those of the lowest frequencies, depend on the mesh. The four-phonon rates are sampled at random, so the lifetime and share of a mode that is scattered mostly that way can be far off.", "Tunnelling between branches is in the conductivity, and is left out of the shares of the heat and of the medians. Tunnelling isn't calculated again for any figure in grains, with one isotope or without four-phonon scattering.", "The grains' walls are taken to scatter every phonon.", "Wavevectors q are in the reciprocal axes of the conventional cell.", "The remaining notes are on the crystal's structure and ground state.", "The gap in r²SCAN is typically 20 to 30% too narrow, by our tests."], "values": {"conductivity_W_per_m_K": 11, "conductivity_by_axis_W_per_m_K": {"a": 11, "b": 11, "c": 11}, "isotopically_pure_conductivity_W_per_m_K": 11, "conductivity_in_100_nm_grains_W_per_m_K": 5.5, "lattice_thermal_diffusivity_mm2_per_s": 6.1, "isochoric_heat_capacity_MJ_per_m3_K": 1.83, "heat_carriers": {"median_free_path_nm": 120, "median_speed_km_per_s": 2.7, "median_lifetime_ps": 38, "percent_of_heat_capacity_that_carries_half_the_heat": 0.89}, "frequency_below_which_heat_is_carried_cm-1": {"50%": 51, "90%": 110}, "percent_of_heat_by_frequency_cm-1": {"0 to 20": 5, "20 to 40": 29, "40 to 60": 26, "60 to 80": 19, "80 to 100": 7, "100 to 120": 6, "120 to 140": 2, "140 to 160": 2, "over 160": 5}, "percent_of_heat_by_branch": {"1": 31, "2": 24, "3": 24, "4": 2, "5": 3, "6": 4, "7 to 24": 12}, "modes_that_carry_the_most_heat": [{"branch": 3, "at": "q = (1/11, 0, 0)", "equivalent_wavevectors": 4, "frequency_cm-1": 26, "speed_km_per_s": 4.8, "lifetime_ps": 150, "percent_of_heat": 4.2}, {"branch": 3, "at": "q = (1/11, 0, 1/5)", "equivalent_wavevectors": 8, "frequency_cm-1": 43, "speed_km_per_s": 5.1, "lifetime_ps": 66, "percent_of_heat": 3.9}, {"branch": 1, "at": "q = (1/11, 0, 1/5)", "equivalent_wavevectors": 8, "frequency_cm-1": 20, "speed_km_per_s": 2.5, "lifetime_ps": 260, "percent_of_heat": 3.7}, {"branch": 3, "at": "q = (0, 0, 1/5)", "equivalent_wavevectors": 2, "frequency_cm-1": 29, "speed_km_per_s": 4.8, "lifetime_ps": 170, "percent_of_heat": 2.8}, {"branch": 1, "at": "q = (1/11, 1/11, 0)", "equivalent_wavevectors": 4, "frequency_cm-1": 19, "speed_km_per_s": 2.5, "lifetime_ps": 290, "percent_of_heat": 1.9}, {"branch": 1, "at": "q = (2/11, 1/11, 1/5)", "equivalent_wavevectors": 16, "frequency_cm-1": 36, "speed_km_per_s": 2.7, "lifetime_ps": 78, "percent_of_heat": 1.9}, {"branch": 2, "at": "q = (1/11, 0, 1/5)", "equivalent_wavevectors": 8, "frequency_cm-1": 28, "speed_km_per_s": 3.4, "lifetime_ps": 70, "percent_of_heat": 1.8}, {"branch": 1, "at": "q = (1/11, 0, 0)", "equivalent_wavevectors": 4, "frequency_cm-1": 18, "speed_km_per_s": 3.3, "lifetime_ps": 130, "percent_of_heat": 1.8}], "heat_capacity_weighted_anharmonic_linewidth_percent_of_frequency": 1.1, "cubic_forces_at_classical_thermal_displacements_percent_of_harmonic": 23, "four_phonon_percent_of_heat_carrying_phonons_scattering": 17, "tunnelling_percent_of_conductivity": 2}, "structure": {"cell": {"a": 5.637, "c": 11.126}, "sites": [["Zn", "2a", 0, 0, 0], ["Ga", "4d", 0, 0.5, 0.25], ["Si", "2b", 0, 0, 0.5], ["As", "8i", 0.2435, 0.2435, 0.3781]], "relaxed_in": "r²SCAN", "starting_structure": "a calculated one from the Alexandria database"}, "ground_state": {"method": "r²SCAN", "program": "dft", "energy_above_hull_meV_per_atom": 1, "magnetic_order": "none"}, "notes_on_the_results": {"notes": ["The conductivity would be 22% higher without four-phonon scattering, and 2% lower in the relaxation-time approximation.", "Our own correction for the longest sound waves, which phono3py's mesh samples poorly, gives 12% of the conductivity.", "A separate calculation of its harmonic spectrum, by frozen waves, found no imaginary mode at its own wavevectors."]}, "run_times": {"this_property": ["Drawing of randomly displaced supercells: 1 s on 4 vCPUs (Intel Xeon).", "r²SCAN single point, 54 runs: from 11 s (40 atoms, 9 k-points) to 34 s (40 atoms, 12 k-points) on 16 vCPUs, summing to 13 min.", "r²SCAN single point, 90 runs: from 18 s (24 atoms, 12 k-points) to 47 s (32 atoms, 12 k-points) on 4 vCPUs (AMD EPYC), summing to 45 min.", "r²SCAN DFPT permittivity and Born charges with their ground state (8 atoms, 147 k-points, 8×8×8 k-mesh for the density and further k-points of its own for the field's response): 34 s on 16 vCPUs (AMD EPYC).", "phono3py and FourPhonon, phonon Boltzmann transport with three-phonon scattering and randomly sampled four-phonon processes, after a fit of force constants to given forces (8 atoms, 1,210 three-phonon q-points): 2.3 min on 16 vCPUs (Intel Xeon).", "Together these used 7.2 vCPU-hours."]}}